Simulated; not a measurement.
{"formula": "MgMnO4", "space_group": "C222_1", "property": "band gap", "method": {"name": "HSE06, without phonons or spin–orbit coupling", "program": "dft", "known_error": "In our tests on 44 magnetic insulators of 3d metals, HSE06 missed the measured gap, mostly an edge of absorption, by 0.7 eV on average, and was usually too wide."}, "notes": ["The least direct gap is taken within one spin.", "HSE06's band edges were sought on its k-mesh, at points where the ground state's bands lie at or near their edges, and where its own levels pointed to a narrower gap. So a place that symmetry doesn't fix is usually taken from those bands, and is only rough.", "HSE06 can hold up moments and open a false gap in a compound that is really a metal, as many with one d electron or a mixed valence are.", "Coordinates of k are in the reciprocal axes of the conventional cell.", "The remaining notes are on the crystal's structure and ground state.", "r²SCAN+U can choose the wrong magnetic order, or give one to a crystal that really has none.", "With a U, an order of the d orbitals can distort a crystal far more than it really does."], "caution": "The crystal's structure or ground state is in some doubt; see the notes after the results.", "values": {"band_gap_eV": 1.43, "gap_type": "indirect", "valence_top_at": "near k = (0.33, 0, 0)", "conduction_bottom_at": "zone-boundary point k = (0, 1, 0)", "least_direct_gap_eV": 1.58, "least_direct_gap_at": "near k = (0, 0.67, 0)", "sizes_of_the_largest_moments_within_atomic_spheres_μB": {"Mn": 0.88}}, "structure": {"cell": {"a": 5.45, "b": 8.261, "c": 6.351}, "sites": [["Mg", "4a", 0.0038, 0, 0], ["Mn", "4b", 0, 0.36, 0.25], ["O", "8c", 0.0004, 0.2482, 0.4577], ["O", "8c", 0.2466, 0.0255, 0.7481]], "relaxed_in": "r²SCAN+U (U = 1.7 eV on Mn)", "starting_structure": "a calculated one, made by putting other elements into a structure from the Materials Project or the Crystallography Open Database and relaxing it with the learned potential PET-OMat"}, "ground_state": {"method": "r²SCAN+U", "program": "dft", "energy_above_hull_meV_per_atom": 256, "band_gap_eV": 0.0, "magnetic_order": "ferromagnetic"}, "notes_on_the_results": {"notes": ["Both edges belong to the majority spin.", "The structure was relaxed as a metal's, since r²SCAN+U leaves it no gap.", "The remaining notes are on the crystal's structure and ground state.", "The crystal's structure is within 0.1 Å of space group Cmcm.", "The crystal's relaxation began in space group Cmcm with 12 atoms in the primitive cell, and didn't keep that symmetry.", "The gap depends on the magnetic order: on the k-points of the final runs in r²SCAN+U, an order with opposed spins at +14.9 meV per Mn has a gap of about 0.4 eV, where the given order has none.", "The crystal comes out as a metal with its U, which suits insulators: a U favours moments, and an order of charges or orbitals that would open a gap can be missed."]}, "run_times": {"this_property": ["HSE06 single point with band energies, 2 runs (12 atoms, 180 k-points, spin-polarised): 87 s (bands at 9 k-points) and 98 s (bands at 8 k-points) on 16 vCPUs (AMD EPYC)."]}}